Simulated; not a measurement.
{"step": "Ir(hfac)* + O* → Ir* + CF3C(O)2CHC(CF3)O*", "abbreviations": {"hfac": "hexafluoroacetylacetonate, C5HO2F6"}, "face": "Ir(100)", "about": "Part of a network of reactions for the thermal atomic layer deposition of Ir on itself. The slab was cut from the crystal at rev-vdW-DF2's lattice (a = 3.859 Å), and is 7.7 Å thick, with its lowest 60% of atoms held. In rev-vdW-DF2 its surface energy is 22% above that of the lowest face that was tried, (111). In rev-vdW-DF2's tests of this slab with Cl, CO and an adatom, a finer k-mesh than the energies' moved an energy of adsorption by up to 0.009 eV (0.5%), a wider cell (where the site was the same) by 0.02 eV (0.9%), and more held layers by 0.06 eV (3.3%), where the percentages are of those energies' mean size. This face is as it was cut. A real clean Ir(100) takes on a denser, nearly hexagonal top layer, which many adsorbates undo, and which wasn't calculated.", "method": "Plane-wave PAW DFT in our DFT code. rev-vdW-DF2 made the structures and vibrations, from starts that learned potentials proposed, and r²SCAN+rVV10, optB88-vdW and RPBE are single points on those structures. optB88-vdW is close kin to rev-vdW-DF2, so their agreement shows little, and RPBE has no dispersion, so it binds large fragments too weakly. A star marks what is adsorbed. Each fragment is alone in its cell on a clean face, where a film that grows is crowded and rough. Energies are electronic, with no zero-point energy unless they say so. The slab is Ir125, with its lowest 75 atoms held, in a cell of 1.86 nm² by 25 Å, with a dipole correction. Its k-mesh is 2×2 shifted for structures and 3×3 shifted for energies, which are extrapolated from a Gaussian smearing of 0.2 eV. Each energy had a search for lower electronic states. rev-vdW-DF2's also tested for a magnet, and the other methods have spin only where it found one. Wavenumbers are with the slab held still, so by the reduced mass the stretch of a bond to one of its atoms is too low, by up to about half where that atom is much the lighter. Reactants and products are each at their lowest found, and apart, from runs that aren't among those timed here. Atoms count as bonded within 1.22 times the sum of their covalent radii plus 0.1 Å, and hollows of different stacking aren't told apart.", "search": "The learned potential PET-MAD began 64 scans, and refined the lowest. Another learned potential climbed from 32 copies of the lowest tops. DFT tried 2 of the lowest paths, and a lower one may exist. Moves between sites and conformers are taken to be faster than the step. One calculator jumped between all these structures, which is the likely cause of any warning on its trajectory's energy.", "known_errors": ["Against 15 barriers of small molecules on Ru, Rh, Ir and NiAl, derived from measurements (three are those of functionals that match molecular beams, one of them RPBE), the mean absolute error was 0.41 eV (46% of the mean size) in rev-vdW-DF2, 0.50 (55%) in r²SCAN+rVV10, 0.35 (39%) in optB88-vdW and 0.16 (18%) in RPBE. On average rev-vdW-DF2 put the 7 from the gas 0.56 eV (77%) too low, the 5 splittings on the surface 0.29 eV (31%) too low and the 3 recombinations 0.28 eV (22%) too high. In rev-vdW-DF2, 29 differences between them of over 0.2 eV (0.87 on average) were 58% off, and 86% had the right sign. So rev-vdW-DF2 missed our pass mark (0.2 eV and 25%, with differences under 50% off and 85% right in sign). RPBE met it. Trends between faces are barely tested. No measured case had a halogen, a precursor or a large ligand, or was on Mo or a silicide.", "In all 26 whole reactions that were checked against tabulated enthalpies (of metal halides, carbonyls and RuO₄), all four methods put the way from the gaseous precursor to the film too far uphill, by a mean 1.6 to 1.9 eV a molecule (47% to 57% of the mean size). Their spread doesn't show this error, and how it's shared among the steps is unknown.", "A random 162 steps were searched again on PET-MAD alone, about three times as hard and from another seed. In rev-vdW-DF2 its top was over 0.1 eV lower (about 14% of a typical barrier) in 24, and that much higher in 11. Only 10 of the lower ones were converged saddles that lead to the products, and those were at most 0.5 eV lower.", "As a test of the program alone, VASP made r²SCAN+rVV10 single points on the same structures for 1099 steps of smaller fragments without spin. Its barriers differed from our DFT code's by a mean 0.004 eV (0.6% of their mean size), and by at most 0.03."], "outcome": "On the lowest proposed path DFT couldn't converge this step's saddle, so the barrier is only an estimate, which may be too high or too low. The top is no stationary point: DFT relaxed it with its reacting coordinates held where PET-MAD's path was highest, and with springs on any other bond within the adsorbate that was about to part. ", "reaction_energy_eV": {"rev-vdW-DF2": 0.44, "r²SCAN+rVV10": 0.54, "optB88-vdW": 0.43, "RPBE": 0.41, "range": "0.13 eV, 29% of their mean size (0.11 eV without RPBE)", "signs": "agree"}, "in_rev-vdW-DF2": {"apart": {"Ir(hfac)*": "Ir to 4 Ir; C to 1 Ir (×3); O to 2 Ir", "O*": "O to 2 Ir", "Ir*": "Ir to 4 Ir", "CF3C(O)2CHC(CF3)O*": "O to 2 Ir (×2); C to 1 Ir (×2); O to 1 Ir"}, "at_the_top": {"bonds_to_the_slab_Å": {"Ir1–Ir(s)": [2.54, 2.55, 2.55, 2.55], "C4–Ir(s)": [2.18], "C6–Ir(s)": [2.24], "O7–Ir(s)": [2.03], "O16–Ir(s)": [1.93, 1.93]}, "own_bonds_Å": {"O2–C3": 1.23, "C3–C4": 1.48, "C4–C6": 1.49, "C6–O7": 1.34, "C6–C8": 1.56, "C8–F9": 1.35, "C8–F10": 1.36, "C8–F11": 1.35, "C3–C12": 1.56, "C12–F13": 1.35, "C12–F14": 1.35, "C12–F15": 1.35}, "bader_charge_e": -1.37, "bader_charges_e": {"Ir1": 0.09, "O2": -1.09, "C3": 0.95, "C4": -0.11, "C6": 0.6, "O7": -0.93, "C8": 1.78, "F9": -0.62, "F10": -0.61, "F11": -0.64, "C12": 1.76, "F13": -0.64, "F14": -0.61, "F15": -0.63, "O16": -0.76}, "work_function_eV": {"clean": 5.81, "with_it": 5.9}, "d_band_centre_of_the_bonded_atoms_when_clean_eV": -2.03, "largest_move_of_a_slab_atom_Å": 0.18, "wavenumbers_cm-1": "46i 29 43 53 58 65 71 98 99 107 138 154 162 219 230 247 261 288 309 396 412 448 456 466 500 509 539 542 553 601 658 699 730 767 821 945 979 1037 1066 1088 1109 1126 1154 1193 1214 1331 1572 3038", "structure_Å": "Ir1 0.00 0.00 1.68; O2 0.70 1.98 3.22; C3 1.36 2.98 2.92; C4 0.91 4.19 2.21; H5 1.49 5.06 2.53; C6 -0.56 4.44 2.21; O7 -1.37 3.39 2.05; C8 -1.11 5.34 3.36; F9 -0.20 6.21 3.85; F10 -1.42 4.50 4.38; F11 -2.23 6.01 3.04; C12 2.81 3.01 3.52; F13 3.57 4.03 3.06; F14 2.69 3.17 4.86; F15 3.46 1.86 3.28; O16 -0.02 6.67 1.35; Ir(s) -1.42 1.33 0.03; Ir(s) -1.40 -1.38 0.07; Ir(s) 1.38 1.35 0.02; Ir(s) 1.37 -1.38 0.06; Ir(s) 1.40 4.05 0.09; Ir(s) -1.42 4.15 0.17; Ir(s) -1.47 6.87 0.09; Ir(s) 1.43 6.83 0.10"}}, "notes": ["Whatever has over nine atoms other than H is in a wider cell than the rest. Each energy is taken against its own cell's clean slab.", "Another path has a saddle in rev-vdW-DF2, at +0.67 eV from this top."], "run_times": ["a search for a fragment's poses with the learned potential PET-MAD (140 atoms): 1,617 s on 16 vCPUs (AMD EPYC).", "a search for a step's saddles with the learned potential PET-MAD (141 atoms): 7,656 s on 16 vCPUs (Intel Xeon).", "rev-vdW-DF2 search for a saddle and its ends in our DFT code, with the learned potential PET-MAD choosing the steps (141 atoms): 3,486 s on 16 vCPUs (AMD EPYC).", "rev-vdW-DF2 relaxation of a slab in our DFT code (125 atoms): 186 s on 16 vCPUs (Intel Xeon).", "a run of our DFT code that needed more memory, 2 runs (125 to 141 atoms): 394 to 450 s each on 16 vCPUs (Intel Xeon).", "rev-vdW-DF2 single point on a slab in our DFT code, with a search for lower electronic states, 2 runs (125 to 141 atoms): 625 to 863 s each on 32 vCPUs (Intel Xeon).", "r²SCAN+rVV10 single point on a slab in our DFT code, with a search for lower electronic states, 2 runs (125 to 141 atoms): 405 to 717 s each on 16 vCPUs (AMD EPYC, Intel Xeon).", "optB88-vdW single point on a slab in our DFT code, with a search for lower electronic states, 2 runs (125 to 141 atoms): 155 to 182 s each on 16 vCPUs (AMD EPYC).", "RPBE single point on a slab in our DFT code, with a search for lower electronic states, 2 runs (125 to 141 atoms): 231 to 233 s each on 16 vCPUs (Intel Xeon).", "rev-vdW-DF2 single point on a slab in our DFT code, with a search for lower electronic states (125 atoms): 291 s on 16 vCPUs (Intel Xeon).", "searches for saddles and their ends with a learned potential, and not DFT (141 atoms): 14 s on one shared H100.", "rev-vdW-DF2 force constants of an adsorbate by finite differences in our DFT code, 3 runs (141 atoms): 1,336 to 4,997 s each on 16 vCPUs (AMD EPYC, Intel Xeon)."]}